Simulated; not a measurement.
{"formula": "Ca2Pd3AgGe4", "space_group": "P-4m2", "property": "orbital make-up of the electronic states", "method": {"name": "r²SCAN, with Löwdin's projections of the states", "program": "our DFT code", "known_error": "In our tests on 61 crystals, our DFT code and VASP agreed within 0.05 eV on a centre and 1 point on a share nine times in ten, but another choice of orbitals often changes a share by 10 to 60% of itself, and typically moves a centre by 0.1 eV, or by 0.3 for an early metal's d and 0.7 for a metal's p."}, "notes": ["Our DFT code projects the states on free atoms' orbitals, made orthogonal by Löwdin's method, and our own script averages over energy, so counts and shares are approximate.", "A shell's centre is the mean energy of the middle 80% of its filled states, over all its element's atoms, and its marks are the means around their 10% and 90% points. Its count includes its share of the bonds, so a formally empty shell has one too.", "Energies are from the Fermi level, and states are counted down to −12 eV, or −17 for Ge 4s and Ge 4p. A shell may have gaps between its marks, so its centre is a mean and needn't be a level. Weight in a distant band can pull a mark far out, and the centre too.", "Densities of states are of both spins, and are converged to about 5%, except beside narrow peaks and in dips. Those at the Fermi level are averaged over about 0.1 eV, so beside a steep edge they take in its tail.", "The rest of the states lies in shells that aren't named, such as most elements' outer s, or in no orbital, as between the atoms. Most metals' empty p shells aren't projected on, so their neighbours' counts and shares take in part of that weight.", "The empty d shell of Ca is projected on for the shares, and not for the counts.", "The d shell of Ca is wide enough to take in part of the neighbours' states, so its weight at the Fermi level can be too high."], "values": {"filled_shells": {"Pd 4d": {"electrons_per_atom": 9.3, "centre_eV": -3.65, "lower_mark_eV": -5.2, "upper_mark_eV": -2.0}, "Ag 4d": {"electrons_per_atom": 9.7, "centre_eV": -5.49, "lower_mark_eV": -6.1, "upper_mark_eV": -3.9}, "Ge 4s": {"electrons_per_atom": 1.6, "centre_eV": -8.73, "lower_mark_eV": -10.5, "upper_mark_eV": -2.4}, "Ge 4p": {"electrons_per_atom": 3.1, "centre_eV": -3.08, "lower_mark_eV": -6.0, "upper_mark_eV": -0.5}}, "states_at_the_fermi_level_per_eV_per_atom": 0.44, "mean_states_per_eV_per_atom_in_ranges_from_the_fermi_level": {"−1.5 to 0 eV": 0.49, "−0.3 to 0 eV": 0.47, "0 to 0.3 eV": 0.45, "0 to 1.5 eV": 0.35}, "shares_at_the_fermi_level_percent": {"Ge 4p": 49, "Pd 4d": 19, "Ca 3d": 16, "Ge 4s": 6, "Ag 4d": 2, "the rest": 8}, "states_at_the_fermi_level_per_eV_per_atom_of_its_element": {"Ca 3d": 0.36, "Pd 4d": 0.28, "Ag 4d": 0.11, "Ge 4s": 0.062, "Ge 4p": 0.54}}, "structure": {"cell": {"a": 4.321, "c": 10.285}, "sites": [["Ca", "2g", 0, 0.5, 0.254], ["Pd", "1a", 0, 0, 0], ["Pd", "2g", 0, 0.5, 0.6264], ["Ag", "1b", 0.5, 0.5, 0], ["Ge", "1c", 0.5, 0.5, 0.5], ["Ge", "1d", 0, 0, 0.5], ["Ge", "2g", 0, 0.5, 0.8644]], "relaxed_in": "r²SCAN", "starting_structure": "a calculated one from the Alexandria database"}, "ground_state": {"method": "r²SCAN", "program": "our DFT code", "energy_above_hull_meV_per_atom": 61, "magnetic_order": "none"}, "notes_on_the_results": {"notes": ["Within 1.5 eV of the Fermi level the density of states, per eV and atom and averaged over about 0.1 eV, is highest (0.56) at −1.00 eV. Within 1.5 eV of the Fermi level it is lowest (0.25) at +1.20 eV."]}, "run_times": {"this_property": ["Our DFT code, r²SCAN single point with density of states, 2 runs (10 atoms, 256 k-points, 1,575-point k-mesh for the density of states): 33 to 38 s each on 16 vCPUs (AMD EPYC).", "Of these, the runs added for the analysis of the shells (methods run: r²SCAN) used 10 vCPU-minutes.", "Of these, the runs added for the analysis of the Fermi level (methods run: r²SCAN) used 8.8 vCPU-minutes.", "A calculation may also rest on runs that weren't added for it."]}}